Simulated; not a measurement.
{"formula": "BaBi2O6", "space_group": "Fddd", "property": "Seebeck coefficient against doping and temperature", "of": {"carriers": "electrons"}, "method": {"name": "Boltzmann equation at a constant relaxation time, on HSE06's bands with spin–orbit coupling", "program": "The DFT code and BoltzTraP2 26.3.1", "known_error": "In our only tests with gaps over 1 eV in r²SCAN, on three oxides and TiCoSb, whose gaps reach 2.2 eV, it fell short of all 14 measured coefficients, typically by a third. Our tests had bands that were fitted to HSE06's levels at fewer k-points. Our checks add no k-points between the lines that a note describes, so a value can occasionally be off by several times what they show, above all where many bands cross near an edge, as in a supercell."}, "notes": ["Each mass is that of one parabolic band with as many electrons and the same conductivity or Seebeck coefficient.", "The values without an axis are for grains of all orientations side by side.", "While one sign of carrier conducts, the coefficient depends on how the relaxation time changes with energy, and not on its length. The second set of values has scattering in proportion to the density of states, which in doped crystals missed measurements by more, nearly always falling short, and sometimes had the wrong sign.", "The highest power factor is sought among the dopings of 10¹⁷ to 10²¹ per cm³ that give the coefficient the carriers' own sign, and leave the Fermi level within 0.5 eV of the gap.", "Doping only moves the Fermi level in the static crystal's bands, which is crude at 10²¹ per cm³. Phonon drag and polarons are left out, and whether the crystal can be so doped or so heated isn't calculated.", "The remaining notes are on the crystal's structure and ground state.", "The gap in r²SCAN is typically 20 to 30% too narrow, by our tests."], "caution": "Some of these results are doubtful; see the notes after them.", "values": {"net_doping_per_cm3": [1e+18, 1e+19, 1e+20, 1e+21], "seebeck_coefficient_microvolt_per_K": {"300 K": [-392, -202, -64, null], "600 K": [-484, -289, -118, null], "900 K": [-538, -342, -160, null]}, "seebeck_coefficient_with_scattering_by_density_of_states_microvolt_per_K": {"300 K": [-344, -159, -36, null], "600 K": [-432, -238, -75, null], "900 K": [-482, -286, -108, null]}, "seebeck_coefficient_by_axis_microvolt_per_K": {"a": {"300 K": [-392, -202, -64, null], "600 K": [-483, -288, -118, null], "900 K": [-538, -341, -159, null]}, "b": {"300 K": [-392, -202, -64, null], "600 K": [-483, -288, -118, null], "900 K": [-538, -341, -160, null]}, "c": {"300 K": [-392, -203, -65, null], "600 K": [-484, -289, -119, null], "900 K": [-540, -343, -162, null]}}, "conductivity_over_relaxation_time_1e18_per_ohm_m_s": {"300 K": [0.06, 0.59, 5.4, null], "600 K": [0.056, 0.56, 5.2, null], "900 K": [0.053, 0.52, 4.9, null]}, "conductivity_over_relaxation_time_by_axis_1e18_per_ohm_m_s": {"a": {"300 K": [0.059, 0.58, 5.3, null], "600 K": [0.055, 0.55, 5.1, null], "900 K": [0.051, 0.51, 4.8, null]}, "b": {"300 K": [0.057, 0.56, 5.1, null], "600 K": [0.054, 0.53, 4.9, null], "900 K": [0.05, 0.5, 4.7, null]}, "c": {"300 K": [0.064, 0.63, 5.8, null], "600 K": [0.06, 0.59, 5.5, null], "900 K": [0.056, 0.56, 5.3, null]}}, "fermi_level_above_the_conduction_band_bottom_eV": {"300 K": [-0.05, 0.02, 0.16, null], "600 K": [-0.16, -0.04, 0.14, null], "900 K": [-0.29, -0.11, 0.12, null]}, "conductivity_mass_in_electron_masses": {"300 K": [0.47, 0.48, 0.52, null], "600 K": [0.5, 0.51, 0.54, null], "900 K": [0.54, 0.54, 0.57, null]}, "seebeck_mass_in_electron_masses": {"300 K": [0.45, 0.46, 0.47, null], "600 K": [0.46, 0.46, 0.48, null], "900 K": [0.47, 0.47, 0.48, null]}, "highest_power_factor_over_relaxation_time_1e10_W_per_m_K2_s": {"300 K": 2.7, "600 K": 7.3, "900 K": 13}, "doping_at_that_power_factor_per_cm3": {"300 K": 3e+19, "600 K": 7e+19, "900 K": 1e+20}, "seebeck_coefficient_at_that_power_factor_microvolt_per_K": {"300 K": -134, "600 K": -137, "900 K": -145}, "gap_of_these_bands_eV": 2.54}, "structure": {"origin_choice": 2, "cell": {"a": 7.96, "b": 8.138, "c": 19.291}, "sites": [["Ba", "8a", 0.125, 0.125, 0.125], ["Bi", "16g", 0.125, 0.125, 0.5403], ["O", "16e", 0.4572, 0.125, 0.125], ["O", "32h", 0.087, 0.3695, 0.027]], "relaxed_in": "r²SCAN", "starting_structure": "a guess, made by putting other elements into another crystal's structure, and relaxing or resizing it with learned potentials"}, "ground_state": {"method": "r²SCAN", "program": "dft", "energy_above_hull_meV_per_atom": 24, "magnetic_order": "none"}, "notes_on_the_results": {"notes": ["HSE06's levels were calculated at every k-point. A rough fit to them, from r²SCAN's bands, served only to choose the first of those k-points.", "The bands have a gap of 2.54 eV, against a gap of 1.64 eV in r²SCAN with spin–orbit coupling.", "Within 0.3 eV of their bottom, the conduction bands have minima at Γ (one valley).", "The sums count the calculated bands' states within 1.2 eV of the band edges, with BoltzTraP2's limit on the Fermi function's argument (fd._FD_XMAX) set to 60. For the second set, our script finds the mean squared velocity at each energy in bins of 0.005 meV, on up to eight randomly shifted k-meshes.", "BoltzTraP2 interpolated the bands from 302 k-points that symmetry leaves distinct, and misses further points near the edges by about 1 meV. The crystal's lattice planes lie up to 9.6 Å apart, so each k-point near a band edge was put on a line of 12 across the zone, at right angles to those planes. As a check, the sums were repeated with lines of half as many, and with a Fourier series that is smoother from one line to the next, each time with other random shifts. That changes the given tables of Seebeck coefficients and conductivities by 4% or less, with a coefficient's size taken as at least 86 μV/K and at most 500.", "A null Seebeck coefficient at one doping is where the Fermi level would lie over 0.5 eV beyond the gap, which wasn't calculated.", "The remaining notes are on the crystal's structure and ground state.", "The crystal lies 24 meV per atom above another structure of this formula, one built by analogy with a form of SrBi₂O₆, in space group P-31m."]}, "run_times": {"this_property": ["r²SCAN+SOC single point with band energies, 5 runs (18 atoms, 32 k-points): from 12 s (bands at 11 k-points) to 34 s (bands at 57 k-points) on 16 vCPUs (AMD EPYC), summing to 1.7 min.", "Gaussian-process model of a hybrid's correction to the bands, 4 runs: 1 to 2 s each on 4 vCPUs (AMD EPYC), summing to 6 s.", "HSE06+SOC single point with band energies, 3 runs (18 atoms, 12 k-points, light settings): from 2.0 min (bands at 12 k-points) to 3.0 min (bands at 18 k-points) on 16 vCPUs (AMD EPYC), summing to 7.0 min.", "HSE06+SOC single point with band energies, 4 runs (18 atoms, 12 k-points, light settings): from 16 min (bands at 60 k-points) to 24 min (bands at 61 k-points) on 16 vCPUs (Intel Xeon), summing to 76 min.", "BoltzTraP2, band interpolation and Boltzmann transport, 3 runs (18 atoms, 20 bands): from 17 s (205 irreducible k-points) to 21 s (302 irreducible k-points) on 4 vCPUs (AMD EPYC), summing to 57 s.", "BoltzTraP2, band interpolation and search for valleys (18 atoms, 20 bands, 91 irreducible k-points): 3 s on 4 vCPUs (AMD EPYC).", "Together these used 23 vCPU-hours."]}}